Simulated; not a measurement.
{"formula": "Ba2AmIrO6", "space_group": "Fm-3m", "property": "band gap", "method": {"name": "HSE06, without phonons or spin–orbit coupling", "program": "dft"}, "notes": ["HSE06 exaggerates a metal's splitting of the spins, and can make a half-metal of one that really has no such gap, or no moments.", "The calculation keeps the crystal's symmetry, so it could miss a gap that needs orbitals or charges to order, or atoms to pair.", "Spin–orbit coupling, which is left out, can open a gap in a partly filled 4d or 5d shell.", "The remaining notes are on the crystal's structure and ground state.", "Nearly all the compounds of Am from which the hull is built are copies of like elements' compounds, so a missing competing phase is likelier than usual.", "A partly filled 5f shell has several states in r²SCAN, and a calculation can end in one that is up to 0.1 eV per atom above the lowest, with another gap and another ranking of the magnetic orders. In our tests against measurement, r²SCAN bound trivalent americium too weakly, by about 0.8 eV for each Am atom, and tetravalent by 0.4. So it can make americium divalent where it really isn't.", "The ground state's moments on americium are the spins alone, without the orbital moments that spin–orbit coupling brings. In trivalent americium, the usual kind, the orbital moment cancels the spin, so americium may really have no moment.", "r²SCAN puts the filled 5f levels of americium too high and the empty ones too low, which can close a gap, and then makes its magnetic order unreliable.", "Without a U, r²SCAN can turn an insulating oxide or halide with moments into a metal.", "The magnetic orders were compared without spin–orbit coupling, which is strong on Ir, and can change which is lowest.", "r²SCAN can give a metal moments that are too large, or that the real one lacks, and can choose the wrong order."], "caution": "Some of these results are doubtful; see the notes after them.", "values": {"band_gap_eV": 0.0, "gap_of_one_spin_eV": 4.65}, "structure": {"cell": {"a": 8.413}, "sites": [["Ba", "8c", 0.25, 0.25, 0.25], ["Am", "4a", 0, 0, 0], ["Ir", "4b", 0.5, 0.5, 0.5], ["O", "24e", 0.264, 0, 0]], "relaxed_in": "r²SCAN", "starting_structure": "a guess, made by putting other elements into another crystal's structure, with its cell estimated from like compounds, by learned potentials and a fit to DFT's volumes"}, "ground_state": {"method": "r²SCAN", "program": "dft", "energy_above_hull_meV_per_atom": 0, "band_gap_eV": 0.0, "band_gap_with_spin_orbit_eV": 0.0, "magnetic_order": "ferrimagnetic"}, "notes_on_the_results": {"notes": ["The bands touch, cross or nearly do, so any gap is under 0.05 eV.", "The band edges aren't followed once the gap has closed, so how far the bands overlap or have crossed is unknown.", "It is a half-metal in HSE06: the minority spin has a gap of 4.65 eV, with the Fermi level about 0.9 eV above the gap's lower edge.", "HSE06's state is the lower of two that were found with the d or f orbitals filled differently, by 48 meV per atom.", "In r²SCAN it is a half-metal too."], "on_the_method": {"known_error": "In our tests HSE06 and r²SCAN disagreed on which magnets are half-metals, as on Co₂MnSi and Co₂FeSi, and we have no test of one spin's gap against measurement."}}, "run_times": {"this_property": ["HSE06 single point with band energies, 4 runs (10 atoms, 5×5×5 k-mesh, spin-polarised): from 2.5 min (bands at 7 k-points) to 16 min (bands at 15 k-points) on 16 vCPUs (Intel Xeon), summing to 26 min.", "PBEsol+U single point, 6 runs (10 atoms, 16 k-points, spin-polarised): 6 to 23 s each on 4 vCPUs (Intel Xeon), summing to 65 s.", "PBEsol+U search for the lowest filling of the orbitals (10 atoms, 16 k-points, spin-polarised, light settings): 36 s on 4 vCPUs (Intel Xeon).", "Together these used 7.0 vCPU-hours."]}}